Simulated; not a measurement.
{"material": "amorphous Zr₉₂Ba₈ oxide", "family": "amorphous high-κ oxides", "design": {"base": "Zr", "second": "Ba", "second_percent": 8, "third": null, "third_percent": 0, "fourth": null, "fourth_percent": 0, "nitrogen": 0}, "nominal_atomic_percent": {"Ba": 2.74, "O": 65.75, "Zr": 31.51}, "method": "One cell of this glass, which learned potentials quenched from the melt and DFT then relaxed. One cell's values scatter about the glass's. Springs kept the hot anions from pairing. So fast a quench leaves more disorder than a real glass has, and the composition may really crystallise or unmix. VASP then calculated the cells in r²SCAN+rVV10 at one k-point, without spin. A cell counts as relaxed if no force is over 0.15 eV/Å. A learned potential proposes how the ions follow a strain or a field, and directions in which it slides are pinned. That can leave one cell's modulus a fifth too high. The moduli are Voigt's averages, an upper bound. Neighbours are counted within 1.32 times the cation's usual distance to its three nearest anions, and their means are over the cations. The mean bond length averages each kind of bond's median. The formation energy is from the elements' crystals and molecules, whose runs had their own cutoff and k-meshes, with no correction. The electrons' responses are plain r²SCAN's. The spectrum is of independent electrons on a finer mesh, with the empty bands raised by HSE06's shift. Tauc's line is fitted where α is 30,000 to 200,000 per cm, and no gap is given where it ends well below the cells' lowest transitions. The index is at 633 nm, from ε∞ in a finite field, with that spectrum's dispersion.", "check_against_measurements": {"summary": "Against measurements on dense films and bulk glasses of oxides and oxynitrides, this method's mean error, and its root-mean-square error in a change, were: density 1% low and 5% (45 cases); Young's modulus 18% low and 21% (29 cases); index 1% high and 3% (34 cases); dielectric constant κ 3% low and 37% (76 cases); Tauc gap 13% low and 23% (31 cases, and 1 with no value). Over amorphous materials of all sorts, they were 1% high and 2% for 50 bond lengths, and 1% high and 13% for 53 coordination numbers. No formation energy or thermal conductivity was compared.", "properties": {"density": {"bar": "met", "least_change_taken_as_resolved": "12%"}, "Young's modulus": {"bar": "missed, with an error in a change of 21% (23% among films), against a bar of 11% and 64% for predicting no change", "least_change_taken_as_resolved": "26%"}, "refractive index": {"bar": "missed, with an error in a change of 4.1% among films, against a bar of 3.5% and 19% for predicting no change", "least_change_taken_as_resolved": "7%"}, "dielectric constant κ": {"bar": "missed, with an error in a change of 37% (45% among films), against a bar of 15% and 90% for predicting no change", "least_change_taken_as_resolved": "57%"}, "Tauc gap": {"bar": "missed, with an error in a change of 23%, against a bar of 9% and 39% for predicting no change", "least_change_taken_as_resolved": "26%"}, "mean bond length": {"bar": "missed, with an error in a change of 2.7% among films, against a bar of 2% and 22% for predicting no change", "least_change_taken_as_resolved": "4%"}, "mean coordination number": {"bar": "missed, with an error in a change of 13% (15% among films), against a bar of 10% and 69% for predicting no change", "least_change_taken_as_resolved": "17%"}}}, "known_limit": "In the comparison with measurements, five of nine films with much La or Zr had a calculated κ of 1.6 to 1.8 times the measured one, though two of LaLuO₃ had a third too little. So a rise in κ that comes from adding either may not be real.", "atoms_in_the_cell": {"Ba": 2, "O": 66, "Zr": 32}, "density_g_per_cm3": 5.504, "youngs_modulus_gpa": 137.007, "mean_coordination": 6.676, "mean_bond_length_angstrom": 2.196, "formation_energy_ev_per_atom": -3.646, "bulk_modulus_gpa": 131.396, "shear_modulus_gpa": 51.653, "failures": [], "structure_from_the_learned_potential": {"cubic_cell_side_angstrom": 10.875, "positions_angstrom": {"Ba": [[9.087, 9.245, 9.62], [7.095, 5.571, 0.823]], "O": [[6.222, 8.96, 2.056], [4.745, 4.993, 2.371], [2.107, 0.852, 0.19], [3.407, 9.362, 1.426], [0.966, 10.525, 8.865], [5.801, 2.238, 3.536], [10.481, 8.971, 6.398], [1.96, 1.0, 6.807], [10.178, 6.353, 3.418], [7.97, 1.495, 9.496], [0.041, 6.148, 0.775], [9.357, 4.012, 0.247], [7.173, 10.585, 0.348], [2.134, 0.637, 2.972], [4.111, 7.599, 3.564], [4.933, 7.224, 0.664], [9.328, 3.733, 4.078], [0.177, 3.451, 7.6], [4.913, 0.58, 1.103], [0.462, 8.338, 10.739], [10.198, 6.192, 8.668], [6.952, 4.637, 3.861], [0.894, 4.482, 9.889], [0.072, 1.302, 4.603], [10.751, 2.275, 1.789], [5.093, 5.084, 9.386], [9.704, 9.465, 3.505], [3.254, 5.23, 4.684], [7.22, 10.157, 4.154], [4.526, 10.155, 4.146], [3.339, 2.778, 3.378], [5.163, 0.078, 9.321], [3.379, 8.811, 9.878], [6.069, 8.372, 9.465], [1.723, 7.384, 2.998], [1.252, 3.463, 5.085], [4.173, 1.904, 5.705], [10.348, 5.234, 5.754], [1.703, 4.944, 2.468], [2.33, 3.357, 0.68], [8.793, 8.14, 1.198], [8.346, 3.459, 7.302], [8.688, 0.987, 2.663], [8.721, 7.099, 6.183], [5.784, 2.497, 8.365], [3.687, 10.018, 7.311], [1.853, 9.917, 5.056], [6.372, 8.547, 5.964], [9.906, 1.231, 7.157], [10.398, 2.198, 9.838], [5.929, 0.4, 6.832], [7.766, 5.089, 9.209], [1.657, 6.762, 5.836], [5.252, 4.85, 6.314], [7.694, 1.754, 5.305], [4.507, 7.49, 7.491], [2.76, 5.598, 8.371], [9.844, 10.733, 0.834], [7.666, 7.483, 3.902], [2.815, 6.076, 10.859], [0.972, 9.575, 2.022], [2.831, 2.466, 8.7], [1.273, 7.895, 8.135], [4.629, 2.892, 0.044], [7.323, 2.623, 1.178], [8.005, 10.006, 7.308]], "Zr": [[1.592, 9.703, 7.049], [5.214, 9.477, 0.352], [7.776, 2.669, 3.343], [3.227, 4.038, 9.906], [8.624, 5.767, 4.541], [0.468, 4.119, 1.028], [9.116, 1.77, 0.505], [0.848, 1.702, 8.507], [1.885, 9.807, 10.871], [8.075, 9.847, 2.103], [4.829, 4.048, 4.123], [2.197, 1.665, 4.757], [8.55, 9.032, 5.493], [6.443, 4.312, 7.952], [1.032, 6.582, 9.801], [10.717, 6.979, 6.858], [10.208, 2.898, 5.809], [3.5, 6.046, 6.585], [7.911, 1.266, 7.43], [3.33, 1.786, 1.515], [2.666, 9.262, 3.362], [5.845, 8.449, 3.987], [10.65, 7.824, 1.944], [3.378, 6.357, 2.02], [5.791, 0.701, 4.826], [6.082, 1.542, 10.514], [1.136, 5.42, 4.313], [4.065, 1.157, 7.635], [9.643, 4.178, 9.059], [5.646, 9.31, 7.683], [10.821, 0.38, 2.773], [4.335, 7.024, 9.589]]}}, "structure_relaxed_by_dft": {"cubic_cell_side_angstrom": 10.864, "positions_angstrom": {"Ba": [[9.138, 9.278, 9.579], [7.104, 5.596, 0.837]], "O": [[6.22, 8.961, 2.041], [4.752, 4.976, 2.393], [2.143, 0.847, 0.212], [3.41, 9.345, 1.419], [0.953, 10.515, 8.875], [5.78, 2.221, 3.497], [10.448, 8.975, 6.43], [1.969, 0.987, 6.792], [10.159, 6.332, 3.4], [7.988, 1.556, 9.474], [0.025, 6.116, 0.76], [9.346, 3.979, 0.254], [7.217, 10.624, 0.345], [2.142, 0.627, 2.991], [4.101, 7.59, 3.587], [4.921, 7.209, 0.676], [9.331, 3.738, 4.025], [0.158, 3.447, 7.585], [4.926, 0.577, 1.087], [0.471, 8.312, 10.738], [10.181, 6.159, 8.661], [6.927, 4.609, 3.924], [0.897, 4.45, 9.875], [0.068, 1.311, 4.603], [10.752, 2.251, 1.797], [5.093, 5.075, 9.377], [9.694, 9.444, 3.515], [3.234, 5.236, 4.666], [7.212, 10.154, 4.139], [4.516, 10.147, 4.133], [3.319, 2.788, 3.388], [5.192, 0.07, 9.297], [3.372, 8.804, 9.86], [6.068, 8.357, 9.471], [1.719, 7.361, 2.981], [1.233, 3.474, 5.094], [4.178, 1.948, 5.697], [10.306, 5.226, 5.75], [1.684, 4.928, 2.465], [2.353, 3.363, 0.702], [8.792, 8.135, 1.186], [8.318, 3.472, 7.259], [8.681, 0.984, 2.651], [8.69, 7.106, 6.173], [5.8, 2.49, 8.329], [3.691, 10.021, 7.302], [1.834, 9.839, 5.065], [6.376, 8.536, 5.944], [9.877, 1.236, 7.16], [10.432, 2.171, 9.863], [5.914, 0.405, 6.8], [7.765, 5.066, 9.213], [1.621, 6.763, 5.831], [5.214, 4.853, 6.31], [7.692, 1.757, 5.283], [4.514, 7.496, 7.487], [2.766, 5.614, 8.367], [9.871, 10.712, 0.84], [7.649, 7.459, 3.864], [2.813, 6.058, 10.85], [0.979, 9.557, 2.027], [2.833, 2.462, 8.694], [1.251, 7.882, 8.134], [4.636, 2.891, 0.041], [7.306, 2.63, 1.181], [7.971, 10.009, 7.316]], "Zr": [[1.591, 9.675, 7.056], [5.213, 9.475, 0.342], [7.76, 2.67, 3.313], [3.224, 4.038, 9.898], [8.596, 5.761, 4.537], [0.469, 4.084, 1.029], [9.101, 1.747, 0.503], [0.847, 1.707, 8.477], [1.879, 9.801, 0.0], [8.077, 9.83, 2.095], [4.823, 4.035, 4.166], [2.184, 1.694, 4.76], [8.54, 9.042, 5.493], [6.434, 4.329, 7.938], [1.026, 6.559, 9.798], [10.679, 6.967, 6.861], [10.158, 2.904, 5.789], [3.479, 6.073, 6.561], [7.872, 1.287, 7.405], [3.353, 1.8, 1.527], [2.67, 9.256, 3.36], [5.843, 8.439, 3.974], [10.65, 7.792, 1.936], [3.384, 6.334, 2.035], [5.778, 0.702, 4.799], [6.09, 1.552, 10.495], [1.11, 5.418, 4.301], [4.07, 1.168, 7.62], [9.625, 4.143, 9.054], [5.65, 9.3, 7.677], [10.821, 0.37, 2.778], [4.334, 7.016, 9.583]]}}, "run_times": ["melt and quench on the learned potential PET-MAD-S 1.6 (with VASP's single points, to correct its pressure), 6 runs (99 to 102 atoms): 6,156 to 12,472 s each on 4 vCPUs (AMD EPYC).", "r²SCAN+rVV10 relaxation in VASP, 6 runs (99 to 102 atoms): 399 to 910 s each on 16 vCPUs (AMD EPYC).", "r²SCAN response to a field in VASP, 4 runs (99 to 102 atoms): 2,550 to 3,285 s each on 16 vCPUs (AMD EPYC).", "r²SCAN+rVV10 force constants in VASP, 4 runs (99 to 102 atoms): 492 to 794 s each on 16 vCPUs (AMD EPYC).", "r²SCAN+rVV10 elastic constants in VASP, 6 runs (99 to 102 atoms): 607 to 2,295 s each on 16 vCPUs (AMD EPYC, Intel Xeon).", "HSE06 levels in VASP, 4 runs (99 to 102 atoms): 149 to 433 s each on 16 vCPUs (AMD EPYC, Intel Xeon).", "r²SCAN optical spectrum in VASP, 4 runs (99 to 102 atoms): 1,072 to 1,407 s each on 16 vCPUs (AMD EPYC, Intel Xeon)."]}